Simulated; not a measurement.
{"formula": "Hf3CoIn", "space_group": "P2_1/m", "property": "relaxed structure and formation energy", "method": {"name": "r²SCAN", "program": "dft", "known_error": "On alloys and other crystals with few anions or none in our tests, it missed measured formation enthalpies by 0.05 eV per atom and volumes by 1.5% on average. Its competing phases and elements may have used any of our builds. Put on one zero, their energies agreed within 0.13 meV per atom in nine of ten, but about one magnetic run in fifty ended in another state."}, "notes": ["A learned potential took the relaxation's first steps, and DFT finished it. No distortion of lower symmetry was looked for, except any that an order of spins or orbitals brings, so the crystal may be unstable against one.", "The values with spin–orbit coupling rest on a further run, with no atom moved. All the others leave it out.", "The hull is built from a list of measured and predicted phases of these elements, in the same method. Most of those were relaxed by a learned potential and then loosely by DFT, which in a few left the potential's cell as it was.", "In our tests the cohesive energies of 22 transition metals missed by 0.4 eV per atom on average, and a compound carries its elements' errors in proportion.", "The states at the Fermi level are averaged over about 0.1 eV.", "A label such as Hf1 counts that element's sites, in the structure's order.", "The formation energy is relative to hcp Hf, ferromagnetic fcc Co (lower in r²SCAN than its usual form) and tetragonal In.", "Our list of phases has no other structure of this formula, so none was compared.", "r²SCAN puts the magnetic metals Cr, Fe and Co too low in energy beside many of their compounds, so one that has been made can seem unstable, most of all where that element is among its competing phases. In our tests, the formation energies of CoSb, Co₂P, Zr₂Co, HfCo₂, FeGe, FeSi and Cr₃Si lay about 0.1 to 0.2 eV per atom above measured ones, but those of Pt's alloys with Cr or Fe (CrPt₃, FePt, FePt₃ and Fe₃Pt) lay about as far below."], "structure": {"cell": {"a": 7.26, "b": 3.328, "c": 8.403, "beta": 102.15}, "sites": [["Hf", "2e", 0.1189, 0.25, 0.143], ["Hf", "2e", 0.6787, 0.25, 0.0874], ["Hf", "2e", 0.8156, 0.25, 0.4877], ["Co", "2e", 0.1124, 0.25, 0.7227], ["In", "2e", 0.5283, 0.25, 0.7057]], "relaxed_in": "r²SCAN", "before_relaxation": {"source": "a calculated one from the Alexandria database", "space_group": "P2_1/m", "cell": {"a": 7.405, "b": 3.324, "c": 8.36, "beta": 102.25}, "sites": [["Hf", "2e", 0.1174, 0.25, 0.1439], ["Hf", "2e", 0.6783, 0.25, 0.0859], ["Hf", "2e", 0.8187, 0.25, 0.4874], ["Co", "2e", 0.1093, 0.25, 0.7256], ["In", "2e", 0.5293, 0.25, 0.701]]}}, "values": {"formation_energy_eV_per_atom": -0.187, "energy_above_hull_meV_per_atom": 110, "cohesive_energy_eV_per_atom": 5.43, "band_gap_eV": 0.0, "states_at_fermi_level_per_eV_per_atom": 0.7, "unenhanced_sommerfeld_coefficient_mJ_per_K2_per_mol_of_atoms": 1.65, "density_g_per_cm3": 11.87, "volume_Å3_per_atom": 19.85, "magnetic_order": "none", "formation_energy_with_spin_orbit_eV_per_atom": -0.194, "band_gap_with_spin_orbit_eV": 0.0, "states_at_fermi_level_with_spin_orbit_per_eV_per_atom": 0.69, "dimensions_of_bonding": 3, "is_polar": false, "nearest_neighbours_Å": {"Hf–Co": 2.56, "Hf–In": 3.02}, "neighbours": {"Hf1": "2 Co at 2.77 Å (74° apart), 2 In at 3.09 Å and 9 Hf at 3.13 to 3.46 Å", "Hf2": "2 Co at 2.57 Å (81° apart), 3 In (2 at 3.02 and 1 at 3.16 Å) and 8 Hf at 3.13 to 3.33 Å", "Hf3": "3 Co (2 at 2.56 and 1 at 2.60 Å), 3 In (1 at 3.05 and 2 at 3.15 Å) and 7 Hf at 3.12 to 3.46 Å", "Co": "7 Hf at 2.56 to 2.77 Å and 1 In at 3.05 Å", "In": "8 Hf at 3.02 to 3.16 Å, 1 Co at 3.05 Å and 2 In at 3.33 Å"}, "shortest_distances_of_other_pairs_Å": {"Co–Co": 3.33}, "lowest_mixture_of_other_formulas": [{"formula": "Hf2In", "space_group": "I4/mmm", "share_of_atoms": 0.6, "formation_energy_eV_per_atom": -0.22, "structure_is_by_analogy": true}, {"formula": "HfCo", "space_group": "Pm-3m", "share_of_atoms": 0.4, "formation_energy_eV_per_atom": -0.412, "structure_is_from": "the Materials Project"}], "energy_above_that_mixture_meV_per_atom": 110}, "notes_on_the_results": {"notes": ["Weak moments appear on a coarse mesh of k-points, but not on the finest."]}, "run_times": {"relaxation_and_ground_state": ["The learned potential PET-OMat, first guess at the structure, which DFT may not use (10 atoms): 10 s on 4 vCPUs (AMD EPYC).", "r²SCAN single point, 2 runs (10 atoms): 28 s (168 k-points, light settings) and 44 s (48 k-points, spin-polarised) on 4 vCPUs (Intel Xeon).", "r²SCAN single point, 13 runs (spin-polarised): from 19 s (10 atoms, 168 k-points, light settings) to 1.8 min (10 atoms, 440 k-points) on 16 vCPUs, summing to 8.3 min.", "r²SCAN relaxation, 4 runs (10 atoms, spin-polarised): from 48 s (192 k-points, 8 steps) to 3.1 min (440 k-points, 6 steps) on 16 vCPUs, summing to 8.1 min.", "r²SCAN single point with band energies (10 atoms, 240 k-points, bands at 302 k-points): 18 s on 16 vCPUs (AMD EPYC).", "r²SCAN single point with density of states (10 atoms, 108 k-points, 864-point k-mesh for the density of states): 36 s on 16 vCPUs (Intel Xeon).", "r²SCAN+SOC single point with density of states (10 atoms, 108 k-points, 864-point k-mesh for the density of states): 1.7 min on 16 vCPUs (Intel Xeon).", "Together these used 5.1 vCPU-hours."]}}